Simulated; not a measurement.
{"series": "A molecule parts over two of the surface's atoms (the proton's relay: H₂O; the surface: hydroxylated monoclinic HfO₂(-111), with 2.3 terminal OH, 2.3 bridging OH and 2.3 H₂O per nm²; the atoms to which its halves are drawn: Hf and OH)", "what_changes": "the etchant", "about": "These values are gathered from the members' own records, and the series may have further members that aren't given here. A pair of members is compared in the methods that have both. The methods disagree on it if two put it in opposite orders, each by more than any stated margin, and it's otherwise too close to tell if one is within that margin. Signs are counted likewise. A percentage is null where the mean size is within the margin. Agreement between methods doesn't show that they're right.", "quantities": [{"quantity": "the adsorption energy, in eV", "methods_and_checks": ["Plane-wave PAW DFT on slabs in the DFT code, with no zero-point terms. A learned potential proposed the structures, r²SCAN+rVV10 converged them, and any other method is a single point on those. This sort of step hasn't been checked against measurements. Where 17 saddles from the same search were set against experiments, mostly for small molecules on silicon and metals, r²SCAN+rVV10's energy from the gas was off by 0.38 eV on average (70% of their mean size), and too low in 16. RPBE has no dispersion term, so can put a state that dispersion binds, as it does a large adsorbed molecule, far too high. The methods' agreement is therefore also counted without it."], "members": [{"member": "HCl", "HSE06-D3(BJ)": -1.33, "rev-vdW-DF2": -1.21, "RPBE": -0.35, "ωB97M-V": -1.31}, {"member": "HF", "HSE06-D3(BJ)": -1.66, "rev-vdW-DF2": -1.58, "RPBE": -0.71, "ωB97M-V": -1.68}]}, {"quantity": "the reaction energy, in eV", "methods_and_checks": ["Plane-wave PAW DFT on slabs in the DFT code, with no zero-point terms. A learned potential proposed the structures, r²SCAN+rVV10 converged them, and any other method is a single point on those. This sort of step hasn't been checked against measurements. Where 17 saddles from the same search were set against experiments, mostly for small molecules on silicon and metals, r²SCAN+rVV10's energy from the gas was off by 0.38 eV on average (70% of their mean size), and too low in 16. RPBE has no dispersion term, so can put a state that dispersion binds, as it does a large adsorbed molecule, far too high. The methods' agreement is therefore also counted without it."], "members": [{"member": "HCl", "r²SCAN+rVV10": -0.42, "HSE06-D3(BJ)": -0.55, "rev-vdW-DF2": -0.37, "RPBE": -0.46, "ωB97M-V": -0.45}, {"member": "HF", "note": "It's to the lowest product found. The path's own is -0.33 eV in r²SCAN+rVV10.", "r²SCAN+rVV10": -0.5, "HSE06-D3(BJ)": -0.45, "rev-vdW-DF2": -0.46, "RPBE": -0.57, "ωB97M-V": -0.48}], "agreement": {"margin": 0.03, "all methods but RPBE": {"on_each_member's_sign": {"agree": 2, "disagree": 0}, "on_each_pair's_order": {"agree": 0, "disagree": 1}}, "all methods": {"on_each_member's_sign": {"agree": 2, "disagree": 0}, "on_each_pair's_order": {"agree": 0, "disagree": 1}}, "HSE06-D3(BJ) against r²SCAN+rVV10": {"on_each_member's_sign": {"agree": 2, "disagree": 0}, "on_each_pair's_order": {"agree": 0, "disagree": 1}, "mean_difference": -0.04, "mean_absolute_difference_as_percent_of_the_mean_size": 19.6, "mean_absolute_difference_in_changes_between_members_as_percent_of_their_mean_size": 225.0}, "rev-vdW-DF2 against r²SCAN+rVV10": {"on_each_member's_sign": {"agree": 2, "disagree": 0}, "on_each_pair's_order": {"agree": 1, "disagree": 0}, "mean_difference": 0.045, "mean_absolute_difference_as_percent_of_the_mean_size": 9.8, "mean_absolute_difference_in_changes_between_members_as_percent_of_their_mean_size": 12.5}, "ωB97M-V against r²SCAN+rVV10": {"on_each_member's_sign": {"agree": 2, "disagree": 0}, "on_each_pair's_order": {"agree": 0, "disagree": 0, "too_close_to_tell": 1}, "mean_difference": -0.005, "mean_absolute_difference_as_percent_of_the_mean_size": 5.4, "mean_absolute_difference_in_changes_between_members_as_percent_of_their_mean_size": 62.5}, "RPBE against r²SCAN+rVV10": {"on_each_member's_sign": {"agree": 2, "disagree": 0}, "on_each_pair's_order": {"agree": 1, "disagree": 0}, "mean_difference": -0.055, "mean_absolute_difference_as_percent_of_the_mean_size": 12.0, "mean_absolute_difference_in_changes_between_members_as_percent_of_their_mean_size": 37.5}}}]}